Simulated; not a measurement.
{"formula": "La3AgSnSe7", "space_group": "P6_3", "property": "large polarons", "method": {"name": "r²SCAN+rVV10, by Fröhlich's model and Feynman's solution of it, from the band masses, the Born charges and the vibrations at Γ, with the response to a field in r²SCAN", "program": "dft", "known_error": "In our tests on six simple semiconductors and halides, the electrons' coupling lay within 20% of the value that follows from measurements in five (listed by Devreese, arXiv:cond-mat/0004497) and was half of it in CuCl (whose measured phonon we took from memory), and holes, edges of d or f bands and compounds of Pb, Bi or Po weren't tested."}, "notes": ["Spin–orbit coupling is left out. Where an edge is made of the levels of Sn or Se, other than s levels, it can change that carrier's mass severalfold, and the other values change with the mass.", "Masses are in electron masses, at the polar phonons' energy from each band edge, and α is the Fröhlich coupling. The model leaves out short-range forces, which can trap a carrier whatever its α.", "Here k is in the reciprocal vectors of the cell that is given.", "The remaining notes are on the crystal's structure and ground state.", "r²SCAN+rVV10 puts Cu's and Ag's filled d levels too high, so such a compound's gap is typically 0.6 to 1.1 eV too narrow, and can close."], "structure": {"cell": {"a": 10.839, "c": 6.26}, "sites": [["Ag", "2a", 0, 0, 0], ["La", "6c", 0.1347, 0.3576, 0.4409], ["Sn", "2b", "1/3", "2/3", 0.8586], ["Se", "2b", "1/3", "2/3", 0.2558], ["Se", "6c", 0.0886, 0.5734, 0.6914], ["Se", "6c", 0.1037, 0.2691, 0.9628]], "relaxed_in": "r²SCAN+rVV10", "starting_structure": "a calculated one from the Materials Project"}, "values": {"electron_frohlich_coupling": 1.43, "electron_polaron_binding_meV": 33, "electron_polaron_mass_m_e": 1.1, "hole_frohlich_coupling": 1.31, "hole_polaron_binding_meV": 30, "hole_polaron_mass_m_e": 0.8, "mean_longitudinal_polar_phonon_meV": 22}, "ground_state": {"method": "r²SCAN+rVV10", "program": "dft", "energy_above_hull_meV_per_atom": 0, "magnetic_order": "none"}, "notes_on_the_results": {"notes": ["ε∞ is 8.12 and ε₀ is 16.6, and 1/ε∞ − 1/ε₀, as a mean over directions, is 0.0629. The longitudinal polar modes that screen most lie between 17 and 30 meV.", "Electrons, at a point near k = (0, 0, 0.33): the conductivity mass is 0.80, and α uses ⟨√m⟩² = 0.84. Summed over the polar modes, α is 1.43, and with a mean phonon of 22 meV the length √(ħ/2mω) is 14.2 Å. The polaron is bound by 32.8 meV, and its mass is 1.1.", "Holes, at Γ: the conductivity mass is 0.54, and α uses ⟨√m⟩² = 0.72. Summed over the polar modes, α is 1.31, and with a mean phonon of 23 meV the length √(ħ/2mω) is 15.2 Å. The polaron is bound by 30.3 meV, and its mass is 0.80. With the band's anisotropy, the coupling is taken to add to the polaron's mass as α = 2.05 would in a round band. By direction and band, the masses run from about 0.18 to 1.7 or more, so one mass stands for them only roughly."]}, "run_times": {"this_property": ["r²SCAN+rVV10 finite-difference Γ-point phonons with their ground state (24 atoms, 45 k-points): 12 min on 16 vCPUs (AMD EPYC).", "r²SCAN DFPT permittivity and Born charges with their ground state (24 atoms, 45 k-points, further k-points of its own for the field's response): 2.8 min on 16 vCPUs (AMD EPYC).", "r²SCAN+rVV10 single point with band energies, 2 runs (24 atoms, 36 k-points): 56 s (bands at 49 k-points) and 72 s (bands at 63 k-points) on 16 vCPUs (AMD EPYC).", "Together these used 4.4 vCPU-hours."]}}